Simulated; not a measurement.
{"formula": "Ti0.75Hf0.25B2", "space_group": "P6/mmm", "property": "random alloy", "of": {"alloy": "Ti1-xHfxB2", "x": 0.25}, "method": {"name": "r²SCAN on a special quasirandom cell of 60 atoms, at 0 K and without the entropy of mixing", "program": "The DFT code, and icet 4.0 for the arrangement", "known_error": "We have no test on such alloys, and in our tests on eight alloys of two metals, the mixing energy missed the measured or fitted one by 17 meV per atom on average, and by 48 in Cu–Au."}, "notes": ["Neither end member was found to have moments, and the cell was calculated without spin.", "The distances are means over each shared site's 12 nearest atoms.", "The formation energy is relative to hcp Hf, ω-Ti (lower in r²SCAN than its usual form) and α-rhombohedral B.", "Our list of phases has no other structure of this formula, so none was compared."], "values": {"mixing_energy_meV_per_atom": 20.3, "interaction_parameter_eV_per_shared_site": 0.325, "formation_energy_eV_per_atom": -1.084, "density_g_per_cm3": 6.36, "volume_Å3_per_atom": 8.89, "volume_above_vegards_law_percent": 0.6, "mean_nearest_neighbour_distances_Å": {"Ti–B": 2.41, "Hf–B": 2.44}}, "structure": {"cell": {"a": 3.055, "c": 3.3}, "sites": [[{"Ti": 0.75, "Hf": 0.25}, "1a", 0, 0, 0], ["B", "2d", "1/3", "2/3", 0.5]], "relaxed_in": "r²SCAN", "starting_structure": "one between the relaxed TiB2 and HfB2, both begun in the structure of TiB2, which is a measured one from the Crystallography Open Database"}, "ground_state": {"method": "r²SCAN", "program": "dft", "energy_above_hull_meV_per_atom": 20}, "notes_on_the_results": {"notes": ["The mixing energy takes the end members on the cell's own k-points, and would be 20.4 meV per atom with them on their usual meshes. In our tests on small cells of metals, the k-points left errors of up to 4 meV per atom in the mixing energy.", "The structure is the supercell's average, in TiB2's symmetry, and the atoms lie up to 0.06 Å from its sites. A learned potential took the relaxation's first steps, and DFT finished it."]}, "run_times": {"this_property": ["r²SCAN single point, 10 runs (3 atoms): from 3 s (448 k-points, spin-polarised) to 26 s (3,600 k-points) on 4 vCPUs, summing to 75 s.", "r²SCAN single point (60 atoms, 180 k-points): 2.4 min on 16 vCPUs (AMD EPYC).", "r²SCAN relaxation, 4 runs (3 atoms): from 4 s (12×12×12 k-mesh, 6 steps) to 20 s (10,164 k-points, 7 steps) on 4 vCPUs, summing to 41 s.", "r²SCAN relaxation (60 atoms, 100 k-points, 4 steps): 1.7 min on 16 vCPUs (AMD EPYC).", "r²SCAN single point with band energies, 2 runs (3 atoms): 4 s (2,028 k-points, bands at 580 k-points) and 5 s (1,617 k-points, bands at 500 k-points) on 4 vCPUs.", "The learned potential PET-MAD, first guess at the structure, which DFT may not use (3 atoms): 12 s on 4 vCPUs (AMD EPYC).", "The learned potential PET-MAD, relaxations of the shaken end members, with the choice of their supercell (60 atoms): 28 s on 4 vCPUs (AMD EPYC).", "icet and the learned potential PET-MAD, search for a special quasirandom structure, and its relaxation to start DFT from (60 atoms): 16 s on 4 vCPUs (AMD EPYC).", "Together these used 77 vCPU-minutes.", "Its runs, timed or not, include those on its pure end members."]}}